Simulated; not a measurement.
{"formula": "Na5Zr2F13", "space_group": "C2/m", "property": "electric field gradients and quadrupole couplings", "method": {"name": "r²SCAN", "program": "dft", "known_error": "In our tests on 74 crystals, 83 quadrupole couplings of various elements lay typically 10% from the measured ones, and within 25% four times in five, though small ones can be far off."}, "notes": ["The gradients are for atoms at rest. Vzz is the tensor's principal value of largest size. A coupling is the size of eQVzz/h, for the isotope's tabulated quadrupole moment Q (Stone, IAEA, INDC(NDS)-0833, 2021). A site's number counts its element's sites in the structure's order.", "The remaining notes are on the crystal's structure and ground state.", "The gap of a halide in r²SCAN is typically 25 to 35% too narrow, by our tests."], "caution": "Some of these results are doubtful; see the notes after them.", "structure": {"cell": {"a": 11.559, "b": 5.485, "c": 8.403, "beta": 97.22}, "sites": [["Na", "2a", 0, 0, 0], ["Na", "4i", 0.1642, 0, 0.4278], ["Na", "4i", 0.2778, 0, 0.8454], ["Zr", "4i", 0.4266, 0, 0.255], ["F", "2d", 0, 0.5, 0.5], ["F", "8j", 0.0623, 0.261, 0.249], ["F", "8j", 0.134, 0.2729, 0.9312], ["F", "8j", 0.1821, 0.2616, 0.6431]], "relaxed_in": "r²SCAN", "starting_structure": "a calculated one from the Materials Project"}, "values": {"sites": {"Na1": {"Vzz_1e21_V_per_m2": 1.09, "asymmetry": 0.25, "Vzz_axis": "at 87° to its shortest bond (to F)", "isotope": "23Na", "quadrupole_coupling_size_MHz": 2.74, "highest_NQR_line_MHz": 1.38}, "Na2": {"Vzz_1e21_V_per_m2": 0.94, "asymmetry": 0.02, "Vzz_axis": "at 77° to its shortest bond (to F)", "isotope": "23Na", "quadrupole_coupling_size_MHz": 2.35, "highest_NQR_line_MHz": 1.18}, "Na3": {"Vzz_1e21_V_per_m2": -0.32, "asymmetry": 0.81, "Vzz_axis": "at 33° to its shortest bond (to F)", "isotope": "23Na", "quadrupole_coupling_size_MHz": 0.8, "highest_NQR_line_MHz": 0.441}, "Zr": {"Vzz_1e21_V_per_m2": -3.63, "asymmetry": 0.4, "isotope": "91Zr", "quadrupole_coupling_size_MHz": 15.4, "highest_NQR_line_MHz": 4.5}, "F1": {"Vzz_1e21_V_per_m2": 9.02, "asymmetry": 0.21}, "F2": {"Vzz_1e21_V_per_m2": 4.12, "asymmetry": 0.71}, "F3": {"Vzz_1e21_V_per_m2": 4.78, "asymmetry": 0.38}, "F4": {"Vzz_1e21_V_per_m2": 4.13, "asymmetry": 0.71}}}, "ground_state": {"method": "r²SCAN", "program": "dft", "energy_above_hull_meV_per_atom": 0, "magnetic_order": "none"}, "notes_on_the_results": {"notes": ["Where the asymmetry is near 1, Vzz's sign and axis say little.", "The remaining notes are on the crystal's structure and ground state.", "Learned potentials relaxed some other structures of this formula and put them higher, and DFT didn't calculate them, so one may still be lower."]}, "run_times": {"this_property": ["r²SCAN single point with electric field gradients (20 atoms, 180 k-points): 9 s on 16 vCPUs (AMD EPYC)."]}}